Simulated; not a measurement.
{"formula": "NaFeNbS3", "space_group": "P2_1/m", "property": "relaxed structure and formation energy", "method": {"name": "r²SCAN", "program": "dft", "known_error": "On compounds other than oxides and halides in our tests, it missed measured formation enthalpies by 0.06 eV per atom and volumes by 1.6% on average. Its competing phases and elements may have used any of our builds. Put on one zero, their energies agreed within 0.13 meV per atom in nine of ten, but about one magnetic run in fifty ended in another state."}, "notes": ["The hull is built from a list of measured and predicted phases of these elements, in the same method. Most of those were relaxed by a learned potential and then loosely by DFT, which in a few left the potential's cell as it was.", "In our tests the cohesive energies of 22 transition metals missed by 0.4 eV per atom on average, and a compound carries its elements' errors in proportion.", "A label such as S1 counts that element's sites, in the structure's order.", "Our list of phases has no other structure of this formula, so none was compared.", "Its gap is called direct or indirect in the zone of the magnetic cell, which is twice as large as the crystal's primitive cell and folds its bands.", "r²SCAN's large moments can open a gap in a chalcogenide or pnictide of Fe, Co or Ni that is really a metal, as FeSe is, though a real gap may also be over twice as wide.", "r²SCAN can choose the wrong magnetic order, or give one to a crystal that really has none.", "r²SCAN puts the magnetic metals Cr, Fe and Co too low in energy beside many of their compounds, so this crystal's energy above the hull may be too high."], "caution": "Some of these results are doubtful; see the notes after them.", "structure": {"cell": {"a": 7.493, "b": 3.498, "c": 9.1, "beta": 110.64}, "sites": [["Na", "2e", 0.2409, 0.25, 0.2215], ["Fe", "2e", 0.4164, 0.25, 0.8962], ["Nb", "2e", 0.7986, 0.25, 0.3228], ["S", "2e", 0.4217, 0.25, 0.6496], ["S", "2e", 0.7532, 0.25, 0.0387], ["S", "2e", 0.9396, 0.25, 0.6295]], "relaxed_in": "r²SCAN", "before_relaxation": {"source": "a calculated one from the Open Quantum Materials Database", "space_group": "P2_1/m", "cell": {"a": 7.501, "b": 3.439, "c": 9.225, "beta": 111.13}, "sites": [["Na", "2e", 0.2344, 0.25, 0.218], ["Fe", "2e", 0.4165, 0.25, 0.8957], ["Nb", "2e", 0.7976, 0.25, 0.3232], ["S", "2e", 0.4274, 0.25, 0.6543], ["S", "2e", 0.7477, 0.25, 0.0412], ["S", "2e", 0.9357, 0.25, 0.6264]]}}, "values": {"formation_energy_eV_per_atom": -1.119, "energy_above_hull_meV_per_atom": 29, "cohesive_energy_eV_per_atom": 4.62, "band_gap_eV": 0.34, "gap_is_direct": true, "least_direct_gap_eV": 0.34, "density_g_per_cm3": 3.99, "volume_Å3_per_atom": 18.6, "magnetic_order": "antiferromagnetic", "kind_of_order_is_decided_in_this_method": false, "net_moment_μB_per_formula_unit": 0.0, "dimensions_of_bonding": 3, "is_polar": false, "nearest_neighbours_Å": {"Fe–S": 2.26, "Nb–S": 2.48, "Na–S": 2.83}, "neighbours": {"Na": "7 S (2 at 2.83, 4 at 2.96 and 1 at 3.44 Å) [1 more S at 3.64 Å]", "Fe": "4 S (1 at 2.26, 2 at 2.36 and 1 at 2.40 Å), 2 Fe at 2.55 Å and 2 Nb at 2.71 Å [FeS₄ tetrahedron, angles 96 to 117°]", "Nb": "6 S at 2.48 to 2.61 Å and 2 Fe at 2.71 Å [NbS₆ octahedron, angles 80 to 105°]", "S1": "1 Fe at 2.26 Å, 2 Nb at 2.48 Å and 2 Na at 2.96 Å", "S2": "3 Fe (2 at 2.36 and 1 at 2.40 Å), 1 Nb at 2.49 Å and 3 Na (2 at 2.96 and 1 at 3.44 Å)", "S3": "3 Nb (2 at 2.55 and 1 at 2.61 Å) and 2 Na at 2.83 Å"}, "shortest_distances_of_other_pairs_Å": {"Na–Na": 3.5, "Nb–Nb": 3.5, "Na–Fe": 3.57, "Na–Nb": 3.74}, "lowest_mixture_of_other_formulas": [{"formula": "Na5Nb7S14", "space_group": "C2/c", "share_of_atoms": 0.619, "formation_energy_eV_per_atom": -1.431, "structure_is_by_analogy": true}, {"formula": "FeS", "space_group": "P4/nmm", "share_of_atoms": 0.206, "formation_energy_eV_per_atom": -0.55, "structure_is_from": "the Materials Project"}, {"formula": "Na3Fe2S4", "space_group": "Pnma", "share_of_atoms": 0.143, "formation_energy_eV_per_atom": -1.039, "structure_is_from": "the Materials Project"}, {"formula": "Fe", "share_of_atoms": 0.032}], "energy_above_that_mixture_meV_per_atom": 29}, "notes_on_the_results": {"notes": ["DFT reaches this structure both by itself and after a learned potential has taken the relaxation's first steps. No distortion of lower symmetry was looked for, except any that an order of spins or orbitals brings, so the crystal may be unstable against one.", "Through its 7 S, Na shares faces with 2 Na and 1 Nb, edges with 2 Na, 3 Fe and 1 Nb, and corners with 5 Fe and 8 Nb. Through its 4 S, Fe shares edges with 3 Na, 2 Fe and 2 Nb, and corners with 5 Na, 2 Fe (Fe–S–Fe 96°) and 1 Nb. Through its 6 S, Nb shares a face with 1 Na, edges with 1 Na, 2 Fe and 4 Nb, and corners with 8 Na and 1 Fe.", "The formation energy is relative to bcc Na, ferromagnetic bcc Fe, bcc Nb and orthorhombic S₈.", "The magnetic order is undecided, since the lowest states are too close to rank with confidence.", "The gap depends on the order: in r²SCAN and on the same k-points, another state, with a net moment of 2.0 μB per formula unit, has no gap."]}, "run_times": {"relaxation_and_ground_state": ["The learned potential PET-OMat, first guess at the structure, which DFT may not use (12 atoms): 9 s on 4 vCPUs (AMD EPYC).", "r²SCAN single point, 2 runs (12 atoms, 48 k-points, spin-polarised): 30 to 39 s each on 4 vCPUs (Intel Xeon).", "r²SCAN single point (12 atoms, 192 k-points, spin-polarised, light settings): 21 s on 16 vCPUs (Intel Xeon).", "r²SCAN relaxation, 4 runs: from 14 s (24 atoms, 42 k-points, spin-polarised, 8 steps) to 29 s (12 atoms, 168 k-points, spin-polarised, 7 steps) on 16 vCPUs, summing to 89 s.", "r²SCAN single point (12 atoms, 192 k-points, light settings): 28 s on 4 vCPUs (Intel Xeon).", "r²SCAN single point, 19 runs (spin-polarised): from 9 s (12 atoms, 216 k-points, light settings) to 52 s (48 atoms, 60 k-points, light settings) on 16 vCPUs, summing to 6.2 min.", "r²SCAN single point with band energies, 3 runs (24 atoms, 210 k-points, spin-polarised): from 46 s (bands at 42 k-points) to 93 s (bands at 110 k-points) on 16 vCPUs (Intel Xeon), summing to 3.2 min.", "Together these used 3.1 vCPU-hours."]}}